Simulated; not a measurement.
{"formula": "C15H16O2S", "space_group": "P-1", "property": "electric field gradients and quadrupole couplings", "method": {"name": "r²SCAN+rVV10", "program": "dft", "known_error": "In our tests on 74 crystals, 83 quadrupole couplings of various elements lay typically 10% from the measured ones, and within 25% four times in five, though small ones can be far off."}, "notes": ["The gradients are for atoms at rest. Vzz is the tensor's principal value of largest size. A coupling is the size of eQVzz/h, for the isotope's tabulated quadrupole moment Q (Stone, IAEA, INDC(NDS)-0833, 2021). A site's number counts its element's sites in the structure's order.", "Our tests had no ²H. Where water or a CH₃, NH₃ or NH₄ group turns, a measured coupling is an average, and can be far smaller.", "The remaining notes are on the crystal's structure and ground state.", "In a crystal of molecules, the gap in r²SCAN+rVV10 was typically 35 to 45% narrower than by G₀W₀ in our tests."], "caution": "Some of these results are doubtful; see the notes after them.", "structure": {"cell": {"a": 6.917, "b": 8.642, "c": 10.465, "alpha": 91.65, "beta": 99.81, "gamma": 95.59}, "sites": [["C", "2i", 0.0263, 0.2976, 0.0504], ["C", "2i", 0.0953, 0.885, 0.7946], ["C", "2i", 0.0804, 0.2265, 0.182], ["C", "2i", 0.1175, 0.5074, 0.2747], ["C", "2i", 0.1338, 0.3509, 0.2921], ["C", "2i", 0.1523, 0.7787, 0.3591], ["C", "2i", 0.1743, 0.6171, 0.379], ["C", "2i", 0.2046, 0.3064, 0.4176], ["C", "2i", 0.2521, 0.5698, 0.5036], ["C", "2i", 0.2574, 0.1331, 0.1775], ["C", "2i", 0.2665, 0.4109, 0.5246], ["C", "2i", 0.3425, 0.3537, 0.651], ["C", "2i", 0.3765, 0.2021, 0.6788], ["C", "2i", 0.4525, 0.183, 0.8106], ["C", "2i", 0.4761, 0.3195, 0.8839], ["H", "2i", 0.0088, 0.7951, 0.0257], ["H", "2i", 0.0652, 0.9373, 0.7004], ["H", "2i", 0.103, 0.6383, 0.9535], ["H", "2i", 0.0616, 0.5499, 0.1806], ["H", "2i", 0.1273, 0.9793, 0.8695], ["H", "2i", 0.0883, 0.808, 0.2599], ["H", "2i", 0.1484, 0.3761, 0.0278], ["H", "2i", 0.227, 0.8238, 0.7977], ["H", "2i", 0.2124, 0.1835, 0.433], ["H", "2i", 0.2215, 0.0465, 0.0964], ["H", "2i", 0.2821, 0.7779, 0.5659], ["H", "2i", 0.2953, 0.0717, 0.2666], ["H", "2i", 0.349, 0.1075, 0.6059], ["H", "2i", 0.3873, 0.2093, 0.1643], ["H", "2i", 0.4874, 0.0728, 0.8499], ["H", "2i", 0.4693, 0.662, 0.0133], ["O", "2i", 0.1985, 0.8836, 0.4454], ["O", "2i", 0.3116, 0.6752, 0.6016], ["S", "2i", 0.4063, 0.4712, 0.7921]], "relaxed_in": "r²SCAN+rVV10", "starting_structure": "a measured one from the Crystallography Open Database"}, "values": {"sites": {"C1": {"Vzz_1e21_V_per_m2": 0.38, "asymmetry": 0.04}, "C2": {"Vzz_1e21_V_per_m2": 0.59, "asymmetry": 0.25}, "C3": {"Vzz_1e21_V_per_m2": 0.34, "asymmetry": 0.47}, "C4": {"Vzz_1e21_V_per_m2": 3.09, "asymmetry": 0.19}, "C5": {"Vzz_1e21_V_per_m2": 2.34, "asymmetry": 0.26}, "C6": {"Vzz_1e21_V_per_m2": 4.92, "asymmetry": 0.32}, "C7": {"Vzz_1e21_V_per_m2": 1.39, "asymmetry": 0.48}, "C8": {"Vzz_1e21_V_per_m2": 3.22, "asymmetry": 0.15}, "C9": {"Vzz_1e21_V_per_m2": -3.32, "asymmetry": 0.22}, "C10": {"Vzz_1e21_V_per_m2": 0.6, "asymmetry": 0.36}, "C11": {"Vzz_1e21_V_per_m2": 1.52, "asymmetry": 0.85}, "C12": {"Vzz_1e21_V_per_m2": -1.97, "asymmetry": 0.47}, "C13": {"Vzz_1e21_V_per_m2": 1.91, "asymmetry": 0.22}, "C14": {"Vzz_1e21_V_per_m2": 2.19, "asymmetry": 0.03}, "C15": {"Vzz_1e21_V_per_m2": -1.97, "asymmetry": 0.14}, "H1": {"Vzz_1e21_V_per_m2": 2.81, "asymmetry": 0.03, "isotope": "2H", "quadrupole_coupling_size_MHz": 0.194, "highest_NQR_line_MHz": 0.147}, "H2": {"Vzz_1e21_V_per_m2": 2.75, "asymmetry": 0.03, "isotope": "2H", "quadrupole_coupling_size_MHz": 0.19, "highest_NQR_line_MHz": 0.144}, "H3": {"Vzz_1e21_V_per_m2": 2.8, "asymmetry": 0.02, "isotope": "2H", "quadrupole_coupling_size_MHz": 0.193, "highest_NQR_line_MHz": 0.146}, "H4": {"Vzz_1e21_V_per_m2": 2.87, "asymmetry": 0.08, "isotope": "2H", "quadrupole_coupling_size_MHz": 0.199, "highest_NQR_line_MHz": 0.153}, "H5": {"Vzz_1e21_V_per_m2": 2.79, "asymmetry": 0.03, "isotope": "2H", "quadrupole_coupling_size_MHz": 0.193, "highest_NQR_line_MHz": 0.146}, "H6": {"Vzz_1e21_V_per_m2": 2.52, "asymmetry": 0.06, "isotope": "2H", "quadrupole_coupling_size_MHz": 0.174, "highest_NQR_line_MHz": 0.133}, "H7": {"Vzz_1e21_V_per_m2": 2.78, "asymmetry": 0.02, "isotope": "2H", "quadrupole_coupling_size_MHz": 0.192, "highest_NQR_line_MHz": 0.145}, "H8": {"Vzz_1e21_V_per_m2": 2.78, "asymmetry": 0.03, "isotope": "2H", "quadrupole_coupling_size_MHz": 0.192, "highest_NQR_line_MHz": 0.146}, "H9": {"Vzz_1e21_V_per_m2": 2.78, "asymmetry": 0.08, "isotope": "2H", "quadrupole_coupling_size_MHz": 0.192, "highest_NQR_line_MHz": 0.148}, "H10": {"Vzz_1e21_V_per_m2": 2.79, "asymmetry": 0.04, "isotope": "2H", "quadrupole_coupling_size_MHz": 0.193, "highest_NQR_line_MHz": 0.146}, "H11": {"Vzz_1e21_V_per_m2": 2.7, "asymmetry": 0.19, "isotope": "2H", "quadrupole_coupling_size_MHz": 0.186, "highest_NQR_line_MHz": 0.149}, "H12": {"Vzz_1e21_V_per_m2": 2.77, "asymmetry": 0.03, "isotope": "2H", "quadrupole_coupling_size_MHz": 0.191, "highest_NQR_line_MHz": 0.145}, "H13": {"Vzz_1e21_V_per_m2": 2.89, "asymmetry": 0.08, "isotope": "2H", "quadrupole_coupling_size_MHz": 0.2, "highest_NQR_line_MHz": 0.154}, "H14": {"Vzz_1e21_V_per_m2": 2.81, "asymmetry": 0.03, "isotope": "2H", "quadrupole_coupling_size_MHz": 0.194, "highest_NQR_line_MHz": 0.147}, "H15": {"Vzz_1e21_V_per_m2": 2.97, "asymmetry": 0.06, "isotope": "2H", "quadrupole_coupling_size_MHz": 0.205, "highest_NQR_line_MHz": 0.157}, "H16": {"Vzz_1e21_V_per_m2": 2.99, "asymmetry": 0.09, "isotope": "2H", "quadrupole_coupling_size_MHz": 0.207, "highest_NQR_line_MHz": 0.159}, "O1": {"Vzz_1e21_V_per_m2": -15.3, "asymmetry": 0.04, "Vzz_axis": "at 88° to its shortest bond (to C)", "isotope": "17O", "quadrupole_coupling_size_MHz": 9.5, "highest_NQR_line_MHz": 2.85}, "O2": {"Vzz_1e21_V_per_m2": 13.4, "asymmetry": 0.5, "Vzz_axis": "at 51° to the line to its nearest atom, an H", "isotope": "17O", "quadrupole_coupling_size_MHz": 8.31, "highest_NQR_line_MHz": 2.39}, "S": {"Vzz_1e21_V_per_m2": 16.3, "asymmetry": 0.46, "isotope": "33S", "quadrupole_coupling_size_MHz": 27.4, "highest_NQR_line_MHz": 14.2}}}, "ground_state": {"method": "r²SCAN+rVV10", "program": "dft", "energy_above_hull_meV_per_atom": 150, "magnetic_order": "none"}, "notes_on_the_results": {"notes": ["By Löwdin's projections, O1's p orbital along the axis of Vzz holds 1.81 electrons, and the two across it 1.46 each on average; O2's p orbital along the axis of Vzz holds 1.35 electrons, and the two across it 1.74 each on average. These counts move charge from anions to cations, so they compare only between sites with like neighbours, and to about 0.03 electron. In our tests such counts followed large changes of a gradient, but not always those of about 10%.", "Where the asymmetry is near 1, Vzz's sign and axis say little.", "The remaining notes are on the crystal's structure and ground state.", "Its volume ends 8% smaller than in the measured structure from which it began. The calculation leaves out thermal and zero-point expansion."]}, "run_times": {"this_property": ["r²SCAN+rVV10 single point with electric field gradients (68 atoms, 72 k-points): 29 s on 16 vCPUs (AMD EPYC).", "r²SCAN+rVV10 single point (68 atoms, 72 k-points): 42 s on 16 vCPUs (AMD EPYC).", "Together these used 19 vCPU-minutes."]}}